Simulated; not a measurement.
{"formula": "MnF2", "space_group": "P4_2/mnm", "property": "an insulator's onset of absorption, refractive index and limiting solar efficiency", "method": {"name": "an absorption spectrum, starting from the crystal as relaxed in r²SCAN+U (U = 1.7 eV on Mn)", "program": "dft", "settings": {"gap": "own", "wavelength": 589, "thickness": 500}, "run_in": "r²SCAN+U", "by_quantity": ["optical gap: r²SCAN+U with independent particles and r²SCAN+U's gap, where absorption reaches 1 per μm", "birefringence: r²SCAN+U with independent particles and r²SCAN+U's gap, at 589 nm; in size", "birefringence: r²SCAN+U with independent particles and r²SCAN+U's gap, at long wavelengths; in size", "electronic permittivity: r²SCAN+U with independent particles and r²SCAN+U's gap; a mean over directions", "refractive index: r²SCAN+U with independent particles and r²SCAN+U's gap, at 589 nm; a mean over directions", "refractive index: r²SCAN+U with independent particles and r²SCAN+U's gap, at long wavelengths; a mean over directions"], "in_general": "Direct transitions are summed as independent particles, usually on r²SCAN's bands, and all are moved by one shift, to the chosen method's least direct gap. Excitons, local fields, phonons and spin–orbit coupling are left out. Abbe numbers are typically a quarter too high, and absorption near the edge is often only half the measured. The DFT code gives the shifted dielectric function and the gap's transitions, from few k-points, since it interpolates by k·p theory. Our own scripts work out the absorption, indices, Kane energy and a film's limiting efficiency under NREL's ASTM G173 spectrum."}, "notes": ["In a magnet one shift for all transitions is crude, and those within an ion's own shell, which colour many such crystals, are missing."], "values": {"photon_energy_at_which_absorption_reaches_1_per_μm_in_eV": "4.66 (1.00 eV above the gap)", "height_of_the_onset_of_absorption_above_the_band_gap_in_eV": 1.0, "Kane_energy_of_the_transition_across_the_least_direct_gap_in_eV": 0.0, "spread_of_the_onset_of_absorption_between_polarisations_in_eV": 0.26, "absorption_coefficient_at_589_nm_in_per_μm": 0, "limiting_solar_efficiency_of_a_film_500_nm_thick_in_%": 0.0, "refractive_index_at_589_nm": 1.55, "refractive_index_at_589_nm_if_that_lies_below_the_direct_gap": 1.55, "long-wave_refractive_index_by_independent_particles": 1.53, "electronic_permittivity_by_independent_particles": 2.35, "birefringence_at_589_nm": 0.024, "birefringence_at_589_nm_if_that_lies_below_the_direct_gap": 0.024, "long-wave_birefringence_by_independent_particles": 0.023, "Abbe_number": 48.0}, "structure": {"cell": {"a": 4.887, "c": 3.319}, "sites": [["Mn", "2a", 0, 0, 0], ["F", "4f", 0.3051, 0.3051, 0]], "relaxed_in": "r²SCAN+U (U = 1.7 eV on Mn)", "starting_structure": "a measured one from the Crystallography Open Database"}, "notes_on_the_results": {"notes": ["Optical spectrum by independent particles, in the DFT code with r²SCAN+U, without excitons, local fields, phonons or spin–orbit coupling. The least direct gap is the same as in r²SCAN+U, 3.69 eV. The band gap in r²SCAN+U is 3.65 eV, and without phonons nothing is absorbed between the two.", "The transition across r²SCAN+U's least direct gap, at Γ, is forbidden or nearly so: its Kane energy 2|p|²/m is under 0.01 eV. No transition at that point up to 3.0 eV higher has a mean Kane energy of 1 eV.", "Averaged over polarisations, absorption reaches 1 per μm (10⁴ cm⁻¹) at 4.66 eV, which is 1.00 eV above the band gap of 3.65 eV, and 10 per μm at 5.86 eV. At 589 nm (2.10 eV) there is none. Direct absorption that is under 1 per μm, but can still matter in a thick piece, begins at the least direct gap of 3.69 eV.", "Some polarisation reaches 1 per μm at 4.53 eV, and at 4.79 eV all of them do, a spread of 0.26 eV. By axis, it is first reached at 4.79 eV across c and 4.53 eV along c.", "Up to 11 eV, the mean ε₂ has peaks of 0.71 at 6.0 eV, 1.2 at 7.3 eV, 2.1 at 9.3 eV and 2.0 at 10.0 eV.", "With the ions held, the mean permittivity is 2.35 in the static limit, for a long-wave index of 1.53 and a birefringence of 0.023. At 589 nm the mean refractive index is 1.55 (1.54 across c and 1.57 along c), with a birefringence of 0.024. The mean index rises by 0.0114 from 656 to 486 nm, for an Abbe number of 48.0.", "So wide a gap takes little sunlight: a film 500 nm thick would have a limiting efficiency of 0.0%."]}, "run_times": {"this_calculation": ["r²SCAN+U single point with independent-particle optics, 2 runs (6 atoms, 448 k-points, spin-polarised): 36 s (1 k-point for the optics, 21 empty bands) and 6.5 min (29 empty bands) on 4 vCPUs (Intel Xeon)."]}}